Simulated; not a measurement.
{"formula": "Li2Ba3Si2", "space_group": "Pbcm", "property": "orbital make-up of the electronic states", "method": {"name": "r²SCAN, with Löwdin's projections of the states", "program": "our DFT code", "known_error": "In our tests on 61 crystals, our DFT code and VASP agreed within 0.05 eV on a centre and 1 point on a share nine times in ten, but another choice of orbitals often changes a share by 10 to 60% of itself, and typically moves a centre by 0.1 eV, or by 0.3 for an early metal's d and 0.7 for a metal's p."}, "notes": ["Our DFT code projects the states on free atoms' orbitals, made orthogonal by Löwdin's method, and our own script averages over energy, so counts and shares are approximate.", "A shell's centre is the mean energy of the middle 80% of its filled states, over all its element's atoms, and its marks are the means around their 10% and 90% points. Its count includes its share of the bonds, so a formally empty shell has one too.", "Energies are from the valence-band top, and states are counted down to −17 eV. A shell may have gaps between its marks, so its centre is a mean and needn't be a level. Weight in a distant band can pull a mark far out, and the centre too.", "The shares of the highest filled and the lowest empty state are means over any states that are degenerate with them. Those within 0.3 eV can differ, since a flatter band nearby can outweigh that state.", "The rest of the states lies in shells that aren't named, such as most elements' outer s, or in no orbital, as between the atoms. Most metals' empty p shells aren't projected on, so their neighbours' counts and shares take in part of that weight.", "The empty d shell of Ba is projected on for the shares, and not for the counts.", "The d shell of Ba is wide enough to take in part of the neighbours' states, so its weight in the filled states can be too high.", "These states are calculated without spin–orbit coupling, which would split Ba 5p."], "caution": "The crystal's structure or ground state is in some doubt; see the notes after the results.", "values": {"filled_shells": {"Ba 5p": {"electrons_per_atom": 6.0, "centre_eV": -13.94, "lower_mark_eV": -14.3, "upper_mark_eV": -13.6}, "Si 3p": {"electrons_per_atom": 4.3, "centre_eV": -0.95, "lower_mark_eV": -1.9, "upper_mark_eV": -0.4}}, "shares_within_0.3_eV_of_the_valence_band_top_percent": {"Si 3p": 70, "Ba 5d": 22, "the rest": 9}, "shares_within_0.3_eV_of_the_conduction_band_bottom_percent": {"Ba 5d": 79, "Si 3p": 8, "the rest": 13}, "shares_of_the_highest_filled_state_percent": {"Si 3p": 80, "Ba 5d": 10, "the rest": 9}, "shares_of_the_lowest_empty_state_percent": {"Ba 5d": 80, "Si 3p": 2, "the rest": 18}}, "structure": {"cell": {"a": 6.278, "b": 8.993, "c": 15.028}, "sites": [["Li", "8e", 0.0984, 0.0293, 0.0834], ["Ba", "4d", 0.1595, 0.737, 0.25], ["Ba", "8e", 0.3951, 0.1285, 0.6055], ["Si", "4c", 0.8626, 0.25, 0], ["Si", "4d", 0.324, 0.0883, 0.25]], "relaxed_in": "r²SCAN", "starting_structure": "a calculated one from the Alexandria database"}, "ground_state": {"method": "r²SCAN", "program": "our DFT code", "energy_above_hull_meV_per_atom": 24, "magnetic_order": "none"}, "notes_on_the_results": {"notes": ["The highest energy at which Ba 5p holds most of the states is −13.49 eV, and the next band begins 6.60 eV above that.", "The remaining notes are on the crystal's structure and ground state.", "In r²SCAN, a gap as narrow as this crystal's is often half the real one, or less."]}, "run_times": {"this_property": ["Our DFT code, r²SCAN single point with density of states, 2 runs (28 atoms, 60 k-points, 252-point k-mesh for the density of states): 85 to 87 s each on 16 vCPUs (Intel Xeon).", "Of these, the runs added for the analysis of the shells (methods run: r²SCAN) used 23 vCPU-minutes.", "Of these, the runs added for the analysis of the band edges (methods run: r²SCAN) used 23 vCPU-minutes.", "A calculation may also rest on runs that weren't added for it."]}}